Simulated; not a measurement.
{"formula": "Sr2Au4ZnAl3", "space_group": "P-4m2", "property": "relaxed structure and formation energy", "method": {"name": "r²SCAN", "program": "our DFT code", "known_error": "On alloys and other crystals with few anions or none in our tests, it missed measured formation enthalpies by 0.05 eV per atom and volumes by 1.5% on average. Its competing phases and elements may have used any of our builds. Put on one zero, their energies agreed within 0.13 meV per atom in nine of ten, but about one magnetic run in fifty ended in another state."}, "notes": ["A learned potential took the relaxation's first steps, and DFT finished it. No distortion of lower symmetry was looked for, except any that an order of spins or orbitals brings, so the crystal may be unstable against one.", "The values with spin–orbit coupling rest on a further run, with no atom moved. All the others leave it out. In our tests on six compounds, our DFT code and VASP differed by 0.01 eV per atom on average in the coupling's effect on the formation energy.", "The hull is built from a list of measured and predicted phases of these elements, in the same method. Most of those were relaxed by a learned potential and then loosely by DFT, which in a few left the potential's cell as it was.", "In our tests the cohesive energies of 22 transition metals missed by 0.4 eV per atom on average, and a compound carries its elements' errors in proportion.", "The states at the Fermi level are averaged over about 0.1 eV.", "A label such as Au1 counts that element's sites, in the structure's order.", "The formation energy is relative to fcc Sr (ferromagnetic in r²SCAN, unlike the real metal; the moments lower that metal by about 8 meV per Sr atom), fcc Au, hcp Zn and fcc Al.", "Our list of phases has no other structure of this formula, so none was compared."], "values": {"formation_energy_eV_per_atom": -0.654, "energy_above_hull_meV_per_atom": 12, "cohesive_energy_eV_per_atom": 3.61, "band_gap_eV": 0.0, "states_at_fermi_level_per_eV_per_atom": 0.48, "unenhanced_sommerfeld_coefficient_mJ_per_K2_per_mol_of_atoms": 1.12, "density_g_per_cm3": 8.65, "volume_Å3_per_atom": 21.29, "magnetic_order": "none", "formation_energy_with_spin_orbit_eV_per_atom": -0.678, "band_gap_with_spin_orbit_eV": 0.0, "states_at_fermi_level_with_spin_orbit_per_eV_per_atom": 0.48, "dimensions_of_bonding": 3, "is_polar": false, "nearest_neighbours_Å": {"Au–Al": 2.56, "Au–Zn": 2.63, "Sr–Zn": 3.43}, "neighbours": {"Sr": "2 Zn at 3.43 Å, 6 Al (2 at 3.43 and 4 at 3.47 Å) and 8 Au at 3.44 Å", "Au1 and Au2": "4 Al at 2.60 Å, 4 Au at 3.21 Å and 4 Sr at 3.44 Å [distorted cuboctahedron]", "Au3": "3 Al (1 at 2.56 and 2 at 2.63 Å), 2 Zn at 2.63 Å and 4 Sr at 3.44 Å", "Zn": "4 Au at 2.63 Å, 4 Al at 3.21 Å and 4 Sr at 3.43 Å", "Al1": "4 Au at 2.63 Å, 4 Zn at 3.21 Å and 4 Sr at 3.43 Å", "Al2": "5 Au (1 at 2.56 and 4 at 2.60 Å) and 4 Sr at 3.47 Å"}, "lowest_mixture_of_other_formulas": [{"formula": "SrAu2Al2", "space_group": "I4/mmm", "share_of_atoms": 0.461, "formation_energy_eV_per_atom": -0.701, "structure_is_from": "OQMD"}, {"formula": "SrAu2Al", "space_group": "Pnma", "share_of_atoms": 0.337, "formation_energy_eV_per_atom": -0.754, "structure_is_by_analogy": true}, {"formula": "Sr4Zn51", "space_group": "R-3", "share_of_atoms": 0.108, "formation_energy_eV_per_atom": -0.219, "structure_is_from": "the Materials Project"}, {"formula": "SrAu3Al2", "space_group": "Pnma", "share_of_atoms": 0.094, "formation_energy_eV_per_atom": -0.698, "structure_is_from": "the Materials Project"}], "energy_above_that_mixture_meV_per_atom": 12}, "structure": {"cell": {"a": 4.542, "c": 10.319}, "sites": [["Sr", "2g", 0, 0.5, 0.251], ["Au", "1a", 0, 0, 0], ["Au", "1b", 0.5, 0.5, 0], ["Au", "2g", 0, 0.5, 0.6288], ["Zn", "1c", 0.5, 0.5, 0.5], ["Al", "1d", 0, 0, 0.5], ["Al", "2g", 0, 0.5, 0.8767]], "relaxed_in": "r²SCAN", "before_relaxation": {"source": "a calculated one from the Alexandria database", "space_group": "P-4m2", "cell": {"a": 4.568, "c": 10.473}, "sites": [["Sr", "2g", 0, 0.5, 0.2501], ["Au", "1a", 0, 0, 0], ["Au", "1b", 0.5, 0.5, 0], ["Au", "2g", 0, 0.5, 0.632], ["Zn", "1c", 0.5, 0.5, 0.5], ["Al", "1d", 0, 0, 0.5], ["Al", "2g", 0, 0.5, 0.8774]]}}, "notes_on_the_results": {"notes": ["No lower state came from starting with parallel spins."]}, "run_times": {"relaxation_and_ground_state": ["The learned potential PET-MAD, first guess at the structure, which DFT may not use (10 atoms): 13 s on 4 vCPUs (AMD EPYC).", "Our DFT code, r²SCAN single point, 5 runs (10 atoms): from 14 s (144 k-points, light settings) to 21 s (432 k-points) on 4 vCPUs (AMD EPYC), summing to 89 s.", "Our DFT code, r²SCAN relaxation (10 atoms, 192 k-points, 5 steps): 15 s on 16 vCPUs (AMD EPYC).", "Our DFT code, r²SCAN single point with band energies (10 atoms, 216 k-points, bands at 121 k-points): 17 s on 16 vCPUs (AMD EPYC).", "Our DFT code, r²SCAN single point with density of states (10 atoms, 147 k-points, 1,176-point k-mesh for the density of states): 12 s on 16 vCPUs (AMD EPYC).", "Our DFT code, r²SCAN+SOC single point with density of states (10 atoms, 147 k-points, 1,176-point k-mesh for the density of states): 46 s on 16 vCPUs (AMD EPYC).", "Together these used 31 vCPU-minutes."]}}